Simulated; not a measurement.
{"title": "Diffusion of V through AuAl₂, by Al vacancies", "series": ["Guests in AuAl₂, on the Al site", "V in intermetallic compounds, on a host atom's site"], "method": "Plane-wave PAW DFT in our DFT code, in a neutral periodic cell of the ideal crystal, of fixed size, at 0 K, with no zero-point energy or spin–orbit coupling. The learned potential PET-MAD-S 1.6 proposed starting structures, and gives none of the values. r²SCAN relaxed them with quicker settings: a 2×2×2 k-mesh, a smearing of 0.2 eV, coarser grids, larger cores for a host's late metals, and plane waves that fade out around 390 eV. r²SCAN's energies are single points at those structures, on a 6×6×6 mesh (interpolated from a coarser one) with that cutoff at 450 eV and a search for lower electronic and magnetic states, and are extrapolated from a smearing of 0.1 eV to none. PBEsol, RPBE and optB86b-vdW gave single points on the coarse mesh, with spin only where r²SCAN has moments and with those structures stretched to each one's own lattice, and take r²SCAN's correction for the mesh.", "search": "The potential found 18 forms and tried 86 paths between them. r²SCAN then made 16 relaxations, screened the saddles that could matter by single points, and made 9 climbing-image elastic bands, from bent starts. No saddle's vibrations were calculated. The search allows one vacancy, within 5.5 Å of the guest, and at most one host atom on a wrong site, so it leaves out clusters of vacancies. This is diffusion through the perfect lattice, while in a real film grain boundaries are often much faster.", "definitions": "The migration barrier is the highest saddle of the lowest path found on which the guest can travel without end, over the defect's lowest form. The pair has to travel as a whole, so the vacancy must also get round the guest, or leave it and come back. A binding energy is positive where the two attract. The activation energies are the highest saddle over the lone guest on its site, with and without the cost of making the vacancy, and hold at low temperature while few guests are paired. But where a vacancy costs less than the binding energy, most guests on these sites are paired in equilibrium, so the one with equilibrium vacancies counts from the pair, and equals the migration barrier. Clusters aren't allowed for. A guest that prefers another sort of site has to pay that difference too. A removed host atom goes to a reservoir at either of two limits. Each is where the host meets that pure element (face-centred cubic Au; face-centred cubic Al) or, if that comes first, where the other element's vacancies cost nothing. Each method has its own limits, which are named as in r²SCAN. These are outer bounds, which ignore antisites, the host's other compounds and any that the guest would form. A relaxation volume is by how much the defect would swell a free crystal, and directions are on the conventional cell's three axes.", "known_errors": "Against measurements, the main method's activation energies with equilibrium vacancies, taken at a pure element's chemical potential or midway between the two and not at these records' narrower limits, were 51% off on average (2.25 eV, and at worst 101% too high, for Mo in MoSi₂) for 10 cases in TiC, ZrC, NbC, NiAl, MoSi₂, TiSi₂, CoSi₂ and TiN, and 9 were too high. That misses our mark for the values. The other functionals erred alike. The cell's size and the search's limits explain a part. The rest, which wasn't tested, is probably that real samples are off stoichiometry, and diffuse by clusters of defects or along boundaries. So diffusion in a real film may be many decades faster. The barrier wasn't checked apart from the other terms. In tests, a final mesh 1.6 times as dense moved 9 barriers by 0.01 eV on average (0.4% of their size, and 0.03 eV at most), and 21 vacancies' formation energies by 0.03 eV on average (1.4% of their size, and 0.13 eV at most). Cells of twice the size moved 14 barriers by 0.09 eV on average (3.0% of their size, and 0.39 eV at most), and 12 vacancies' formation energies by 0.07 eV on average (2.3% of their size, and 0.29 eV at most). VASP in our DFT code's place moved 7 barriers by 0.01 eV on average (0.3% of their size, and 0.02 eV at most), and 4 vacancies' formation energies by 0.01 eV on average (0.3% of their size, and 0.02 eV at most). The search can miss a lower path or form. Of 53 routes that a test searched again, twice as hard and with other potentials, 4 ended with a saddle or a resting form over 0.1 eV lower, and 2 with one that much higher, by up to 23% of the barrier. Binding energies are less sure in proportion. The denser mesh moved 7 of them by 0.03 eV on average (9% of their size, and 0.06 eV at most), and the larger cells moved 10 by 0.04 eV (10%, and 0.14 eV at most).", "host": {"name": "AuAl₂", "structure": "fluorite", "space_group": "Fm-3m (225)", "r²SCAN lattice constants, Å": [6.012, 6.012, 6.012], "r²SCAN bulk modulus, GPa": 118, "supercell": "96 sites, at least 12.02 Å from their images", "formation energy, eV per atom": {"r²SCAN": -0.48, "PBEsol": -0.45, "RPBE": -0.42, "optB86b-vdW": -0.44}, "r²SCAN mean Bader charges, e": {"Au": -3.81, "Al": 1.9}, "r²SCAN chemical potentials, in eV from the pure elements'": {"Au-rich": {"Au": 0.0, "Al": -0.73}, "Al-rich": {"Au": -1.45, "Al": 0.0}}}, "values": {"migration barrier, eV": {"r²SCAN": 1.14, "PBEsol": 1.28, "RPBE": 1.17, "optB86b-vdW": 1.18}, "vacancy's formation energy, eV": {"against pure Al": {"r²SCAN": 1.9, "PBEsol": 1.92, "RPBE": 1.49, "optB86b-vdW": 1.74}, "Au-rich": {"r²SCAN": 1.18, "PBEsol": 1.24, "RPBE": 0.86, "optB86b-vdW": 1.08}, "Al-rich": {"r²SCAN": 1.9, "PBEsol": 1.92, "RPBE": 1.49, "optB86b-vdW": 1.74}}, "activation energy with equilibrium vacancies, eV": {"Au-rich": {"r²SCAN": 2.01, "PBEsol": 2.18, "RPBE": 1.59, "optB86b-vdW": 1.94}, "Al-rich": {"r²SCAN": 2.74, "PBEsol": 2.86, "RPBE": 2.22, "optB86b-vdW": 2.6}}, "binding energy of the lowest pair, eV": {"r²SCAN": 0.31, "PBEsol": 0.34, "RPBE": 0.44, "optB86b-vdW": 0.32}, "activation energy at a fixed concentration of vacancies, eV": {"r²SCAN": 0.83, "PBEsol": 0.94, "RPBE": 0.73, "optB86b-vdW": 0.86}, "r²SCAN binding energy of a pair 5.21 Å apart, partly with the quicker settings, eV": -0.04, "the path's highest hop that moves the guest": {"in which": "the guest moves 2.45 Å", "its top over the lowest pair, eV": {"r²SCAN": 1.1, "PBEsol": 1.28, "RPBE": 1.17, "optB86b-vdW": 1.18}}, "directions": "That barrier is for travel in all three dimensions.", "agreement": "r²SCAN, PBEsol, RPBE and optB86b-vdW put the migration barrier from 1.14 to 1.28 eV, a spread of 12% of r²SCAN's value."}, "rates": {"about": "Each is log₁₀ of a rate in s⁻¹, as ν exp(−E/kT) with that functional's energy. ν is 4.7 THz, the frequency in a sine-shaped well of the limiting hop's r²SCAN height, length and mass. That leaves out the entropy and the number of equivalent hops, which can add two or more decades, and an error of 0.1 eV is 0.75 decades at 400 °C.", "one pair's passages over the highest saddle": {"100 °C": {"r²SCAN": -2.8, "PBEsol": -4.6, "RPBE": -3.1, "optB86b-vdW": -3.2}, "400 °C": {"r²SCAN": 4.1, "PBEsol": 3.1, "RPBE": 3.9, "optB86b-vdW": 3.8}, "800 °C": {"r²SCAN": 7.3, "PBEsol": 6.7, "RPBE": 7.2, "optB86b-vdW": 7.1}}}, "the lowest form, in r²SCAN": {"form": "The guest lies off the sites, 2.54 Å from the nearest. Empty sites: Al (2.5 Å from the guest), Al (7.8 Å from the guest).", "guest's nearest atoms' distances, Å": {"Al": [2.67, 2.67, 2.67, 2.71, 2.71, 2.71, 2.73], "Au": [2.95, 2.95, 2.95, 3.01, 3.01, 3.01]}, "guest's Bader charge, e": 0.74, "guest's Bader volume, Å³": 12.4, "guest's moment, μB": 2.14, "relaxation volume, Å³": -2.0, "guest's moment in the other methods, μB": {"PBEsol": 1.08, "RPBE": 1.68, "optB86b-vdW": 1.29}, "atoms around the guest (x y z from it, Å)": "Al -1.54 1.54 1.54; Al -1.54 -1.54 -1.54; Al 1.54 1.54 -1.54; Al -1.51 -1.59 1.59; Al 1.59 -1.59 -1.51; Al 1.59 1.51 1.59; Al 1.58 -1.58 1.58; Au -2.95 -0.03 0.03; Au 0.04 2.95 0.03; Au 0.04 -0.03 -2.95; Au 0.03 -3.01 0.03; Au 3.01 -0.03 0.03; Au 0.03 -0.03 3.01"}, "the highest saddle, in r²SCAN": {"on a hop in which": "an atom of Al moves 2.91 Å", "that atom's nearest atoms' distances, Å": {"Au": [2.44, 2.47, 2.98], "Al": [2.81, 2.9, 3.07]}, "guest's nearest atoms' distances, Å": {"Al": [2.67, 2.68, 2.69, 2.72, 2.76, 2.77], "Au": [2.86, 2.88, 2.98, 2.99, 3.08, 3.08]}, "guest's Bader charge, e": 0.83, "guest's Bader volume, Å³": 12.9, "guest's moment, μB": 2.33, "relaxation volume, Å³": -0.1, "atoms around the guest (x y z from it, Å)": "Al -1.56 -1.45 1.62; Al 1.56 1.60 -1.48; Al -1.56 1.63 -1.48; Al 1.62 -1.39 1.69; Al -1.52 1.65 1.61; Al 1.53 1.65 1.61; Au 0.11 -2.85 0.23; Au -0.01 0.03 -2.88; Au -2.98 0.11 0.09; Au 2.98 0.11 0.08; Au 0.00 0.12 3.08; Au 0.01 3.08 0.06"}, "path": {"about": "Energies here are r²SCAN's with the quicker settings, over form A, which is the lowest with the final ones. These hops can be repeated without end, and each round advances the guest by 2.13 Å along [1 0 1] on average.", "forms": {"A": {"energy, eV": 0.0, "form": "The guest lies off the sites, 2.54 Å from the nearest. Empty sites: Al (2.5 Å from the guest), Al (7.8 Å from the guest)."}, "B": {"energy, eV": 0.08, "form": "The guest lies off the sites, 2.55 Å from the nearest. Empty sites: Al (2.5 Å from the guest), Al (4.9 Å from the guest)."}, "C": {"energy, eV": 0.24, "form": "The guest lies off the sites, 2.54 Å from the nearest. Empty sites: Al (2.5 Å from the guest), Al (4.9 Å from the guest)."}, "D": {"energy, eV": 0.25, "form": "The guest lies off the sites, 2.52 Å from the nearest. Empty sites: Al (2.5 Å from the guest), Al (2.5 Å from the guest)."}, "E": {"energy, eV": 0.33, "form": "The guest is on a site of Al, 0.11 Å from its centre. Empty site: Al (2.9 Å from the guest)."}}, "hops": [{"from": "B", "to": "C", "in which": "an atom of Al moves 3.04 Å", "top, eV": 1.03}, {"from": "C", "to": "D", "in which": "an atom of Al moves 2.91 Å"}, {"from": "D", "to": "E", "in which": "the guest moves 2.45 Å", "top, eV": 1.14}, {"from": "E", "to": "D", "in which": "the guest moves 2.45 Å", "top, eV": 1.14}, {"from": "D", "to": "C", "in which": "an atom of Al moves 2.91 Å"}, {"from": "C", "to": "B", "in which": "an atom of Al moves 3.04 Å", "top, eV": 1.03}]}, "run_times": ["r²SCAN relaxation of the perfect supercell, in our DFT code (96 atoms): 43 s on 16 vCPUs (AMD EPYC).", "r²SCAN single points at the full cutoff, on the fine mesh with a search for lower electronic states, and on the coarse mesh, in our DFT code, 9 runs (95 to 96 atoms): 22 to 30 s each on one H100.", "single points in PBEsol, RPBE, optB86b-vdW, in our DFT code, 4 runs (95 to 96 atoms): 11 to 88 s each on one H100.", "relaxations of a reference crystal or molecule in each functional, in our DFT code, 8 runs (1 to 3 atoms): 5 to 14 s each on 8 vCPUs (AMD EPYC, Intel Xeon).", "a search for forms and paths with the learned potential PET-MAD-S 1.6, which only proposes structures (95 atoms): 782 s on 8 vCPUs (Intel Xeon).", "a stretch of the search for the lowest path, which is many r²SCAN relaxations and elastic bands, in our DFT code (95 atoms): 316 s on one H100.", "a search for single sites' forms with the learned potential PET-MAD-S 1.6, which only proposes structures, 2 runs (95 to 96 atoms): 53 to 202 s each on 4 vCPUs (Intel Xeon).", "r²SCAN relaxations of one site, in our DFT code, 2 runs (95 to 96 atoms): 123 to 194 s each on 8 vCPUs (AMD EPYC, AMD EPYC 9755)."]}